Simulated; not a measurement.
{"formula": "AuNp(PO4)2", "space_group": "P-1", "property": "refractive index and optical absorption", "method": {"name": "r²SCAN by independent particles, moved to HSE06's gap, without excitons, local fields, phonons or spin–orbit coupling", "program": "dft", "known_error": "We have no test on magnets, and in our tests on 54 other crystals with direct gaps over 1.2 eV, it missed the refractive index measured below the gap by 3% on average."}, "notes": ["Spin–orbit coupling, which is left out, splits a partly filled f shell, and may change the gap and this spectrum markedly.", "The onsets share the error of HSE06's gap. We have no test on such magnets, and in our tests on four magnetic dioxides of actinides HSE06 missed the measured gap by 0.3 eV on average.", "Coordinates of k are in the reciprocal axes of the conventional cell.", "The remaining notes are on the crystal's structure and ground state.", "A partly filled 5f shell has several states in r²SCAN, and a calculation can end in one that is up to 0.1 eV per atom above the lowest, with another gap and another ranking of the magnetic orders. An order of the 5f electrons can distort a crystal far more here than it really does: in our tests it strained a cubic one by 3.5%.", "The ground state's moments on neptunium are the spins alone, without the orbital moments that spin–orbit coupling brings. The real moments on neptunium, and their order, may be quite different, or they may vanish.", "r²SCAN puts the filled 5f levels of neptunium too high and the empty ones too low, so the real gap may be much wider than r²SCAN's, as it was by 1.5 to 2 eV in our tests of three dioxides.", "The ground state's two gaps alone don't show whether spin–orbit coupling has inverted the bands.", "With spin–orbit coupling a gap in r²SCAN is usually too narrow, unless the bands are inverted, so it needn't be nearer the real one than the gap without.", "r²SCAN can choose the wrong magnetic order, or give one to a crystal that really has none."], "caution": "Some of these results are doubtful; see the notes after them.", "values": {"refractive_index_at_long_wavelengths": 2.03, "electronic_permittivity": 4.12, "refractive_index_at_589_nm": 2.05, "refractive_index_at_589_nm_by_polarisation": {"at 46° from a": 1.79, "at 29° from c": 1.95, "at 28° from b": 2.44}, "birefringence_at_long_wavelengths": 0.334, "birefringence_at_589_nm": 0.652, "abbe_number": null, "onset_of_direct_absorption_at_1_per_μm_eV": 1.41, "onset_above_band_gap_eV": 0.04, "onset_of_direct_absorption_at_10_per_μm_eV": 1.48, "direct_absorption_at_589_nm_per_μm": 16, "efficiency_of_an_ideal_solar_cell_0.5_μm_thick_by_direct_absorption_percent": 31.1}, "structure": {"cell": {"a": 5.297, "b": 5.488, "c": 8.416, "alpha": 76.34, "beta": 77.21, "gamma": 62.29}, "sites": [["Au", "1a", 0, 0, 0], ["Np", "1b", 0, 0, 0.5], ["P", "2i", 0.3005, 0.2972, 0.7088], ["O", "2i", 0.1809, 0.205, 0.593], ["O", "2i", 0.1806, 0.2557, 0.8873], ["O", "2i", 0.2317, 0.6075, 0.6494], ["O", "2i", 0.367, 0.8717, 0.3158]], "relaxed_in": "r²SCAN", "starting_structure": "a calculated one from the Alexandria database"}, "ground_state": {"method": "r²SCAN", "program": "dft", "energy_above_hull_meV_per_atom": 84, "magnetic_order": "ferromagnetic", "kind_of_order_is_decided_in_this_method": false}, "notes_on_the_results": {"notes": ["Every transition is moved up by 0.79 eV, which makes the least direct gap 1.41 eV, as in HSE06. The band gap in HSE06 is 1.37 eV, and without phonons nothing is absorbed between the two.", "The transition across r²SCAN's least direct gap, at the zone-boundary point k = (0, 0.5, 0.5), is forbidden or nearly so: its Kane energy 2|p|²/m is under 0.01 eV. No transition at that point up to 3.0 eV higher has a mean Kane energy of 1 eV. But absorption is strong just above that gap, so the transition across the least direct gap doesn't describe the edge.", "The polarisations' onsets lie close together: their spread, from where one reaches 1 per μm to where all do, is 0.06 eV.", "Up to 8 eV, the mean ε₂, smoothed by 0.1 eV, has peaks of 3.6 at 1.6 eV, 2.2 at 2.2 eV, 1.6 at 4.1 eV and 1.4 at 5.0 eV.", "Light of 589 nm lies above the direct gap, so the index there is the real part of a complex one, which we haven't tested and which can change fast with the wavelength. The mean index rises by 0.2931 from 656 to 486 nm, for an Abbe number of 3.5, which doesn't count, since the crystal absorbs at or near those wavelengths.", "Sunlight (AM1.5G) offers 33.9 mA/cm² above the band gap of 1.37 eV, of which a film 500 nm thick on a mirror, with no reflection at its front, absorbs 31.4. With only the radiative loss of a perfect absorber with that gap, a film's efficiency would be 31.1%. That is as uncertain as the absorption near the edge.", "The shift exceeds the gap that it corrects, so the strength of the absorption near the edge is uncertain. Where that absorption is strong, the index is uncertain too, even at long wavelengths. In a magnet one shift for all transitions is crude, and those within an ion's own shell, which colour many such crystals, are missing. Local fields, which are strong in a molecule or a molecular ion, would lower the index most along its bonds, and can halve the birefringence. With Np, spin–orbit coupling could lower the edge by anything from almost nothing to about 1.2 eV, and no value from this spectrum is corrected for that. If p, d or f levels of Au and Np form a band edge, spin–orbit coupling mixes them, which can brighten a weak or forbidden transition, though not one that parity forbids. r²SCAN misplaces the f levels of Np, so the transitions from or to them are unreliable.", "The remaining notes are on the crystal's structure and ground state.", "The crystal's relaxation began in space group C2/m with 12 atoms in the primitive cell, and didn't keep that symmetry.", "The magnetic order is undecided, since an order that lay near or below parallel spins in rougher runs has no final run on this structure."]}, "run_times": {"this_property": ["HSE06 single point with band energies, 2 runs (12 atoms, 40 k-points, bands at 5 k-points, spin-polarised): 6.7 to 7.0 min each on 16 vCPUs (Intel Xeon).", "PBEsol+U single point, 2 runs (12 atoms, 18 k-points, spin-polarised): 34 s to 1.8 min each on 4 vCPUs (Intel Xeon).", "PBEsol+U search for the lowest filling of the orbitals (12 atoms, 18 k-points, spin-polarised, light settings): 2.4 min on 4 vCPUs (Intel Xeon).", "r²SCAN single point with independent-particle optics, 2 runs (12 atoms, 210 k-points, spin-polarised): 2.1 min (1 k-point for the optics, 29 empty bands) and 9.8 min (55 empty bands, k·p interpolation between the k-points) on 16 vCPUs (Intel Xeon).", "Together these used 7.2 vCPU-hours."]}}